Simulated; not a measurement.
{"formula": "LiVO(AsO4)", "space_group": "Pnma", "property": "orbital make-up of the electronic states", "method": {"name": "r²SCAN+U (U = 1 eV on V), with Löwdin's projections of the states", "program": "our DFT code", "known_error": "In our tests on eleven compounds of Cr to Ni, VASP's U, which acts on other orbitals than our DFT code's, gave the d states 1 to 9 points more of the valence edge, in one made the lowest empty state another band's, and moved the d states' centre up by up to 0.4 eV and the anion's p down by up to 0.6 in the five where those were compared, while another choice of orbitals often changes a share by 10 to 60% of itself."}, "notes": ["Our DFT code projects the states on free atoms' orbitals, made orthogonal by Löwdin's method, and our own script averages over energy, so counts and shares are approximate.", "A shell's centre is the mean energy of the middle 80% of its filled states, over all its element's atoms, and its marks are the means around their 10% and 90% points. Its count includes its share of the bonds, so a formally empty shell has one too.", "What a shell has below the lowest energy that is counted, as in the 2s bands of N, O and F, is left out, so its count can be short.", "Energies are from the valence-band top, and states are counted down to −12 eV, or −17 for As 4s. A shell may have gaps between its marks, so its centre is a mean and needn't be a level. Weight in a distant band can pull a mark far out, and the centre too.", "The U lowers the filled states of the shell that it acts on and raises the empty ones, so these figures depend on its size.", "The shares of the highest filled and the lowest empty state are means over any states that are degenerate with them. Those within 0.3 eV can differ, since a flatter band nearby can outweigh that state.", "The rest of the states lies in shells that aren't named, such as most elements' outer s, or in no orbital, as between the atoms. Most metals' empty p shells aren't projected on, so their neighbours' counts and shares take in part of that weight.", "The remaining notes are on the crystal's structure and ground state.", "r²SCAN+U can choose the wrong magnetic order, or give one to a crystal that really has none.", "A U can give moments to a compound with one d electron that really has none, as it does the metal SrVO₃, and VO₂, whose ions really pair."], "caution": "The crystal's structure or ground state is in some doubt; see the notes after the results.", "structure": {"cell": {"a": 7.525, "b": 6.472, "c": 7.457}, "sites": [["Li", "4a", 0, 0, 0], ["V", "4c", 0.1723, 0.25, 0.2739], ["As", "4c", 0.3758, 0.25, 0.874], ["O", "4c", 0.0626, 0.25, 0.5055], ["O", "4c", 0.1885, 0.25, 1.0009], ["O", "4c", 0.3828, 0.25, 0.3313], ["O", "8d", 0.1266, 0.5451, 0.2346]], "relaxed_in": "r²SCAN+U (U = 1 eV on V)", "starting_structure": "a measured one from the Crystallography Open Database"}, "values": {"filled_shells": {"V 3d": {"electrons_per_atom": 3.0, "centre_eV": -3.43, "lower_mark_eV": -6.4, "upper_mark_eV": -0.1}, "As 4s": {"electrons_per_atom": 0.5, "centre_eV": -9.91, "lower_mark_eV": -10.2, "upper_mark_eV": -8.6}, "As 4p": {"electrons_per_atom": 1.2, "centre_eV": -6.2, "lower_mark_eV": -7.0, "upper_mark_eV": -3.6}, "O 2p": {"electrons_per_atom": 5.0, "centre_eV": -3.83, "lower_mark_eV": -7.0, "upper_mark_eV": -2.1}}, "shares_within_0.3_eV_of_the_valence_band_top_percent": {"V 3d": 71, "O 2p": 25, "As 4p": 1, "As 4s": 1, "the rest": 2}, "shares_within_0.3_eV_of_the_conduction_band_bottom_percent": {"V 3d": 72, "O 2p": 22, "As 4s": 1, "As 4p": 1, "the rest": 4}, "shares_of_the_highest_filled_state_percent": {"V 3d": 71, "O 2p": 25, "As 4p": 1, "the rest": 2}, "shares_of_the_lowest_empty_state_percent": {"V 3d": 74, "O 2p": 18, "As 4p": 2, "As 4s": 1, "the rest": 4}}, "ground_state": {"method": "r²SCAN+U", "program": "our DFT code", "energy_above_hull_meV_per_atom": 0, "magnetic_order": "antiferromagnetic"}, "notes_on_the_results": {"notes": ["The remaining notes are on the crystal's structure and ground state.", "The electrons with a U may settle in several states, and this is the lowest that a search found in this cell."]}, "run_times": {"this_property": ["Our DFT code, r²SCAN+U single point with density of states (32 atoms, 4×4×4 k-mesh, 576-point k-mesh for the density of states, spin-polarised): 4.3 min on 16 vCPUs (AMD EPYC)."]}}